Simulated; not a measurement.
{"series": "Exchange of hydroxide, oxide or water for L, with a charge of 0, to give Si(IV) with 1 × L, at a net charge of −1", "what_changes": "the ligand L", "about": "These values are gathered from the members' own records, and the series may have further members that aren't given here. A pair of members is compared in the methods that have both. The methods disagree on it if two put it in opposite orders, each by more than any stated margin, and it's otherwise too close to tell if one is within that margin. Signs are counted likewise. A percentage is null where the mean size is within the margin. Agreement between methods doesn't show that they're right.", "quantities": [{"quantity": "log₁₀ K of exchange, with 12 outer waters", "methods_and_checks": ["Single points in def2-TZVPD and SMD water, with any CCSD(T) in a local approximation (DLPNO) and near its basis limit, on B3LYP-D4's structures and vibrations of the lowest forms that a learned potential proposed, at 25 °C. Any CCSD(T) has ωB97M-V's outer waters. All methods share their arrangements, which scatter by about 6 kJ/mol a solute, so small differences between members may be chance. We found too few measured constants of this sort to check it. As a rough guide, this is the check of our binding constants. Against 553 binding constants that were measured, or follow from measured constants, ωB97M-V's values with 12 outer waters were 2.5 powers of ten off on average (50% of their mean size), with a mean error of +1.8."], "members": [{"member": "8-hydroxyquinolinate, as C₉H₇NO", "note": "[SiO(OH)₃]⁻ + C₉H₇NO ⇌ [Si(C₉H₆NO)(OH)₄]⁻.", "ωB97M-V": -1.7, "PBE0-D3(BJ)": -3.6, "r²SCAN-D4": -3.2, "CCSD(T)": -1.9}, {"member": "L-lactate, as C₃H₆O₃", "note": "[SiO(OH)₃]⁻ + C₃H₆O₃ ⇌ [Si(C₃H₄O₃)(OH)₃]⁻ + H₂O.", "ωB97M-V": 6.2, "PBE0-D3(BJ)": 4.0, "r²SCAN-D4": 3.9, "CCSD(T)": 6.2}, {"member": "L-malate, as C₄H₆O₅", "note": "[SiO(OH)₃]⁻ + C₄H₆O₅ ⇌ [Si(C₄H₄O₅)(OH)₃]⁻ + H₂O.", "ωB97M-V": 4.7, "PBE0-D3(BJ)": 3.6, "r²SCAN-D4": 2.8, "CCSD(T)": 4.9}, {"member": "L-tartrate, as C₄H₆O₆", "note": "[SiO(OH)₃]⁻ + C₄H₆O₆ ⇌ [Si(C₄H₄O₆)(OH)₃]⁻ + H₂O.", "ωB97M-V": 5.8, "PBE0-D3(BJ)": 3.8, "r²SCAN-D4": 3.1, "CCSD(T)": 5.8}, {"member": "acetate, as C₂H₄O₂", "note": "[SiO(OH)₃]⁻ + C₂H₄O₂ ⇌ [Si(C₂H₃O₂)(OH)₄]⁻.", "ωB97M-V": -1.5, "PBE0-D3(BJ)": -3.9, "r²SCAN-D4": -3.6, "CCSD(T)": -1.8}, {"member": "acetohydroxamate, as C₂H₅NO₂", "note": "[SiO(OH)₃]⁻ + C₂H₅NO₂ ⇌ [Si(C₂H₃NO₂)(OH)₃]⁻ + H₂O.", "ωB97M-V": 0.1, "PBE0-D3(BJ)": -1.8, "r²SCAN-D4": -1.5, "CCSD(T)": 2.0}, {"member": "catecholate, as C₆H₆O₂", "note": "[SiO(OH)₃]⁻ + C₆H₆O₂ ⇌ [Si(C₆H₄O₂)(OH)₃]⁻ + H₂O.", "ωB97M-V": 1.0, "PBE0-D3(BJ)": -0.1, "r²SCAN-D4": -0.5, "CCSD(T)": 1.4}, {"member": "citrate, as C₆H₈O₇", "note": "[SiO(OH)₃]⁻ + C₆H₈O₇ ⇌ [Si(C₆H₆O₇)(OH)₃]⁻ + H₂O.", "ωB97M-V": 4.2, "PBE0-D3(BJ)": 4.0, "r²SCAN-D4": 3.1}, {"member": "ethylene glycol, as C₂H₆O₂", "note": "[SiO(OH)₃]⁻ + C₂H₆O₂ ⇌ [SiO(C₂H₅O₂)(OH)₂]⁻ + H₂O.", "ωB97M-V": 0.1, "PBE0-D3(BJ)": 0.4, "r²SCAN-D4": -0.1, "CCSD(T)": 0.2}, {"member": "fluoride, as HF", "note": "[SiO(OH)₃]⁻ + HF ⇌ [SiF(OH)₄]⁻.", "ωB97M-V": 3.7, "PBE0-D3(BJ)": -0.1, "r²SCAN-D4": 0.9, "CCSD(T)": 3.2}, {"member": "glycinate, as C₂H₅NO₂", "note": "[SiO(OH)₃]⁻ + C₂H₅NO₂ ⇌ [Si(C₂H₄NO₂)(OH)₄]⁻.", "ωB97M-V": -7.0, "PBE0-D3(BJ)": -8.3, "r²SCAN-D4": -9.3, "CCSD(T)": -7.4}, {"member": "glycolate, as C₂H₄O₃", "note": "[SiO(OH)₃]⁻ + C₂H₄O₃ ⇌ [Si(C₂H₂O₃)(OH)₃]⁻ + H₂O.", "ωB97M-V": 4.7, "PBE0-D3(BJ)": 2.8, "r²SCAN-D4": 2.8, "CCSD(T)": 4.7}, {"member": "malonate, as C₃H₄O₄", "note": "[SiO(OH)₃]⁻ + C₃H₄O₄ ⇌ [Si(C₃H₂O₄)(OH)₃]⁻ + H₂O.", "ωB97M-V": 2.6, "PBE0-D3(BJ)": 0.9, "r²SCAN-D4": 0.8, "CCSD(T)": 2.5}, {"member": "maltolate, as C₆H₆O₃", "note": "[SiO(OH)₃]⁻ + C₆H₆O₃ ⇌ [Si(C₆H₅O₃)(OH)₄]⁻.", "ωB97M-V": -2.6, "PBE0-D3(BJ)": -5.0, "r²SCAN-D4": -4.8, "CCSD(T)": -2.7}, {"member": "oxalate, as C₂H₂O₄", "note": "[SiO(OH)₃]⁻ + C₂H₂O₄ ⇌ [Si(C₂O₄)(OH)₃]⁻ + H₂O.", "ωB97M-V": 5.0, "PBE0-D3(BJ)": 2.6, "r²SCAN-D4": 1.9, "CCSD(T)": 5.2}, {"member": "phenolate, as C₆H₆O", "note": "[SiO(OH)₃]⁻ + C₆H₆O ⇌ [SiO(C₆H₅O)(OH)₂]⁻ + H₂O.", "ωB97M-V": -1.6, "PBE0-D3(BJ)": -1.7, "r²SCAN-D4": -1.7, "CCSD(T)": -1.3}, {"member": "picolinate, as C₆H₅NO₂", "note": "[SiO(OH)₃]⁻ + C₆H₅NO₂ ⇌ [Si(C₆H₄NO₂)(OH)₄]⁻.", "ωB97M-V": -1.1, "PBE0-D3(BJ)": -4.0, "r²SCAN-D4": -3.8, "CCSD(T)": -1.5}, {"member": "salicylate, as C₇H₆O₃", "note": "[SiO(OH)₃]⁻ + C₇H₆O₃ ⇌ [Si(C₇H₄O₃)(OH)₃]⁻ + H₂O.", "ωB97M-V": 1.9, "PBE0-D3(BJ)": -0.1, "r²SCAN-D4": -0.1, "CCSD(T)": 2.4}, {"member": "silicate, as H₄SiO₄", "note": "[SiO(OH)₃]⁻ + H₄SiO₄ ⇌ [Si(H₂SiO₄)(OH)₃]⁻ + H₂O.", "ωB97M-V": 2.1, "PBE0-D3(BJ)": 2.4, "r²SCAN-D4": 1.8, "CCSD(T)": 2.3}], "agreement": {"margin": 0.5, "all methods": {"on_each_member's_sign": {"agree": 14, "disagree": 1, "too_close_to_tell": 4}, "on_each_pair's_order": {"agree": 132, "disagree": 6, "too_close_to_tell": 33}}, "PBE0-D3(BJ) against ωB97M-V": {"on_each_member's_sign": {"agree": 14, "disagree": 0, "too_close_to_tell": 5}, "on_each_pair's_order": {"agree": 138, "disagree": 3, "too_close_to_tell": 30}, "mean_difference": -1.62, "mean_absolute_difference_as_percent_of_the_mean_size": 55.4, "mean_absolute_difference_in_changes_between_members_as_percent_of_their_mean_size": 31.0}, "r²SCAN-D4 against ωB97M-V": {"on_each_member's_sign": {"agree": 15, "disagree": 0, "too_close_to_tell": 4}, "on_each_pair's_order": {"agree": 144, "disagree": 3, "too_close_to_tell": 24}, "mean_difference": -1.79, "mean_absolute_difference_as_percent_of_the_mean_size": 59.2, "mean_absolute_difference_in_changes_between_members_as_percent_of_their_mean_size": 24.7}, "CCSD(T) against ωB97M-V": {"on_each_member's_sign": {"agree": 16, "disagree": 0, "too_close_to_tell": 2}, "on_each_pair's_order": {"agree": 135, "disagree": 1, "too_close_to_tell": 17}, "mean_difference": 0.1, "mean_absolute_difference_as_percent_of_the_mean_size": 10.9, "mean_absolute_difference_in_changes_between_members_as_percent_of_their_mean_size": 12.8}}}, {"quantity": "log₁₀ K of exchange, with no outer waters", "methods_and_checks": ["Single points in def2-TZVPD and SMD water, with any CCSD(T) in a local approximation (DLPNO) and near its basis limit, on B3LYP-D4's structures and vibrations of the lowest forms that a learned potential proposed, at 25 °C. Each species' form was chosen by ωB97M-V, allowing for outer waters, and so needn't be its lowest without them, or in another method. We found too few measured constants of this sort to check it. As a rough guide, this is the check of our binding constants. Against 553 binding constants that were measured, or follow from measured constants, ωB97M-V's values with no outer waters were 9.3 powers of ten off on average (185% of their mean size), with a mean error of +9.3."], "members": [{"member": "8-hydroxyquinolinate, as C₉H₇NO", "note": "[SiO(OH)₃]⁻ + C₉H₇NO ⇌ [Si(C₉H₆NO)(OH)₄]⁻.", "ωB97M-V": -3.9, "PBE0-D3(BJ)": -4.5, "r²SCAN-D4": -3.5, "LC-ωPBE-D3(BJ)": -4.4, "CCSD(T)": -4.2}, {"member": "L-lactate, as C₃H₆O₃", "note": "[SiO(OH)₃]⁻ + C₃H₆O₃ ⇌ [Si(C₃H₄O₃)(OH)₃]⁻ + H₂O.", "ωB97M-V": 10.0, "PBE0-D3(BJ)": 9.9, "r²SCAN-D4": 9.9, "LC-ωPBE-D3(BJ)": 10.6, "CCSD(T)": 10.0}, {"member": "L-malate, as C₄H₆O₅", "note": "[SiO(OH)₃]⁻ + C₄H₆O₅ ⇌ [Si(C₄H₄O₅)(OH)₃]⁻ + H₂O.", "ωB97M-V": 9.8, "PBE0-D3(BJ)": 10.0, "r²SCAN-D4": 9.7, "LC-ωPBE-D3(BJ)": 10.6, "CCSD(T)": 9.9}, {"member": "L-tartrate, as C₄H₆O₆", "note": "[SiO(OH)₃]⁻ + C₄H₆O₆ ⇌ [Si(C₄H₄O₆)(OH)₃]⁻ + H₂O.", "ωB97M-V": 10.8, "PBE0-D3(BJ)": 10.7, "r²SCAN-D4": 10.7, "LC-ωPBE-D3(BJ)": 11.5, "CCSD(T)": 10.8}, {"member": "acetate, as C₂H₄O₂", "note": "[SiO(OH)₃]⁻ + C₂H₄O₂ ⇌ [Si(C₂H₃O₂)(OH)₄]⁻.", "ωB97M-V": 1.0, "PBE0-D3(BJ)": 0.9, "r²SCAN-D4": 1.6, "LC-ωPBE-D3(BJ)": 0.8, "CCSD(T)": 0.7}, {"member": "acetohydroxamate, as C₂H₅NO₂", "note": "[SiO(OH)₃]⁻ + C₂H₅NO₂ ⇌ [Si(C₂H₃NO₂)(OH)₃]⁻ + H₂O.", "ωB97M-V": 4.5, "PBE0-D3(BJ)": 3.3, "r²SCAN-D4": 3.8, "LC-ωPBE-D3(BJ)": 3.5, "CCSD(T)": 6.4}, {"member": "catecholate, as C₆H₆O₂", "note": "[SiO(OH)₃]⁻ + C₆H₆O₂ ⇌ [Si(C₆H₄O₂)(OH)₃]⁻ + H₂O.", "ωB97M-V": 5.9, "PBE0-D3(BJ)": 6.0, "r²SCAN-D4": 6.2, "LC-ωPBE-D3(BJ)": 6.3, "CCSD(T)": 6.3}, {"member": "citrate, as C₆H₈O₇", "note": "[SiO(OH)₃]⁻ + C₆H₈O₇ ⇌ [Si(C₆H₆O₇)(OH)₃]⁻ + H₂O.", "ωB97M-V": 11.9, "PBE0-D3(BJ)": 12.9, "r²SCAN-D4": 12.7, "LC-ωPBE-D3(BJ)": 13.1}, {"member": "ethylene glycol, as C₂H₆O₂", "note": "[SiO(OH)₃]⁻ + C₂H₆O₂ ⇌ [SiO(C₂H₅O₂)(OH)₂]⁻ + H₂O.", "ωB97M-V": 0.0, "PBE0-D3(BJ)": 0.4, "r²SCAN-D4": 0.7, "LC-ωPBE-D3(BJ)": 0.2, "CCSD(T)": 0.1}, {"member": "fluoride, as HF", "note": "[SiO(OH)₃]⁻ + HF ⇌ [SiF(OH)₄]⁻.", "ωB97M-V": 9.5, "PBE0-D3(BJ)": 8.8, "r²SCAN-D4": 10.1, "LC-ωPBE-D3(BJ)": 9.3, "CCSD(T)": 9.0}, {"member": "glycinate, as C₂H₅NO₂", "note": "[SiO(OH)₃]⁻ + C₂H₅NO₂ ⇌ [Si(C₂H₄NO₂)(OH)₄]⁻.", "ωB97M-V": -1.0, "PBE0-D3(BJ)": -0.8, "r²SCAN-D4": -0.9, "LC-ωPBE-D3(BJ)": -1.0, "CCSD(T)": -1.3}, {"member": "glycolate, as C₂H₄O₃", "note": "[SiO(OH)₃]⁻ + C₂H₄O₃ ⇌ [Si(C₂H₂O₃)(OH)₃]⁻ + H₂O.", "ωB97M-V": 9.8, "PBE0-D3(BJ)": 9.6, "r²SCAN-D4": 9.7, "LC-ωPBE-D3(BJ)": 10.3, "CCSD(T)": 9.8}, {"member": "malonate, as C₃H₄O₄", "note": "[SiO(OH)₃]⁻ + C₃H₄O₄ ⇌ [Si(C₃H₂O₄)(OH)₃]⁻ + H₂O.", "ωB97M-V": 6.1, "PBE0-D3(BJ)": 6.4, "r²SCAN-D4": 6.5, "LC-ωPBE-D3(BJ)": 6.7, "CCSD(T)": 5.9}, {"member": "maltolate, as C₆H₆O₃", "note": "[SiO(OH)₃]⁻ + C₆H₆O₃ ⇌ [Si(C₆H₅O₃)(OH)₄]⁻.", "ωB97M-V": -1.9, "PBE0-D3(BJ)": -2.4, "r²SCAN-D4": -1.4, "LC-ωPBE-D3(BJ)": -2.4, "CCSD(T)": -2.0}, {"member": "oxalate, as C₂H₂O₄", "note": "[SiO(OH)₃]⁻ + C₂H₂O₄ ⇌ [Si(C₂O₄)(OH)₃]⁻ + H₂O.", "ωB97M-V": 12.3, "PBE0-D3(BJ)": 12.4, "r²SCAN-D4": 12.2, "LC-ωPBE-D3(BJ)": 12.9, "CCSD(T)": 12.5}, {"member": "phenolate, as C₆H₆O", "note": "[SiO(OH)₃]⁻ + C₆H₆O ⇌ [SiO(C₆H₅O)(OH)₂]⁻ + H₂O.", "ωB97M-V": -2.7, "PBE0-D3(BJ)": -2.8, "r²SCAN-D4": -2.8, "LC-ωPBE-D3(BJ)": -2.6, "CCSD(T)": -2.5}, {"member": "picolinate, as C₆H₅NO₂", "note": "[SiO(OH)₃]⁻ + C₆H₅NO₂ ⇌ [Si(C₆H₄NO₂)(OH)₄]⁻.", "ωB97M-V": -1.8, "PBE0-D3(BJ)": -3.0, "r²SCAN-D4": -2.4, "LC-ωPBE-D3(BJ)": -2.1, "CCSD(T)": -2.3}, {"member": "salicylate, as C₇H₆O₃", "note": "[SiO(OH)₃]⁻ + C₇H₆O₃ ⇌ [Si(C₇H₄O₃)(OH)₃]⁻ + H₂O.", "ωB97M-V": 5.1, "PBE0-D3(BJ)": 4.5, "r²SCAN-D4": 4.4, "LC-ωPBE-D3(BJ)": 5.6, "CCSD(T)": 5.6}, {"member": "silicate, as H₄SiO₄", "note": "[SiO(OH)₃]⁻ + H₄SiO₄ ⇌ [Si(H₂SiO₄)(OH)₃]⁻ + H₂O.", "ωB97M-V": 3.0, "PBE0-D3(BJ)": 3.5, "r²SCAN-D4": 3.6, "LC-ωPBE-D3(BJ)": 3.4, "CCSD(T)": 3.2}], "agreement": {"margin": 0.5, "all methods": {"on_each_member's_sign": {"agree": 18, "disagree": 0, "too_close_to_tell": 1}, "on_each_pair's_order": {"agree": 153, "disagree": 1, "too_close_to_tell": 17}}, "PBE0-D3(BJ) against ωB97M-V": {"on_each_member's_sign": {"agree": 18, "disagree": 0, "too_close_to_tell": 1}, "on_each_pair's_order": {"agree": 158, "disagree": 0, "too_close_to_tell": 13}, "mean_difference": -0.137, "mean_absolute_difference_as_percent_of_the_mean_size": 7.4, "mean_absolute_difference_in_changes_between_members_as_percent_of_their_mean_size": 10.0}, "r²SCAN-D4 against ωB97M-V": {"on_each_member's_sign": {"agree": 18, "disagree": 0, "too_close_to_tell": 1}, "on_each_pair's_order": {"agree": 159, "disagree": 0, "too_close_to_tell": 12}, "mean_difference": 0.126, "mean_absolute_difference_as_percent_of_the_mean_size": 6.8, "mean_absolute_difference_in_changes_between_members_as_percent_of_their_mean_size": 8.4}, "LC-ωPBE-D3(BJ) against ωB97M-V": {"on_each_member's_sign": {"agree": 18, "disagree": 0, "too_close_to_tell": 1}, "on_each_pair's_order": {"agree": 159, "disagree": 0, "too_close_to_tell": 12}, "mean_difference": 0.205, "mean_absolute_difference_as_percent_of_the_mean_size": 8.4, "mean_absolute_difference_in_changes_between_members_as_percent_of_their_mean_size": 9.8}, "CCSD(T) against ωB97M-V": {"on_each_member's_sign": {"agree": 17, "disagree": 0, "too_close_to_tell": 1}, "on_each_pair's_order": {"agree": 139, "disagree": 1, "too_close_to_tell": 13}, "mean_difference": 0.0778, "mean_absolute_difference_as_percent_of_the_mean_size": 5.9, "mean_absolute_difference_in_changes_between_members_as_percent_of_their_mean_size": 8.2}}}, {"quantity": "the product's shortest bond from the centre to that ligand, in Å", "methods_and_checks": ["B3LYP-D4 in C-PCM water, with no outer waters. Each species' form was chosen by ωB97M-V, allowing for outer waters, and so needn't be its lowest without them, or in another method."], "members": [{"member": "8-hydroxyquinolinate, as C₉H₇NO", "note": "In [Si(C₉H₆NO)(OH)₄]⁻.", "B3LYP-D4": 1.81}, {"member": "L-lactate, as C₃H₆O₃", "note": "In [Si(C₃H₄O₃)(OH)₃]⁻.", "B3LYP-D4": 1.684}, {"member": "L-malate, as C₄H₆O₅", "note": "In [Si(C₄H₄O₅)(OH)₃]⁻.", "B3LYP-D4": 1.693}, {"member": "L-tartrate, as C₄H₆O₆", "note": "In [Si(C₄H₄O₆)(OH)₃]⁻.", "B3LYP-D4": 1.698}, {"member": "acetate, as C₂H₄O₂", "note": "In [Si(C₂H₃O₂)(OH)₄]⁻.", "B3LYP-D4": 1.935}, {"member": "acetohydroxamate, as C₂H₅NO₂", "note": "In [Si(C₂H₃NO₂)(OH)₃]⁻.", "B3LYP-D4": 1.722}, {"member": "catecholate, as C₆H₆O₂", "note": "In [Si(C₆H₄O₂)(OH)₃]⁻.", "B3LYP-D4": 1.732}, {"member": "citrate, as C₆H₈O₇", "note": "In [Si(C₆H₆O₇)(OH)₃]⁻.", "B3LYP-D4": 1.68}, {"member": "ethylene glycol, as C₂H₆O₂", "note": "In [SiO(C₂H₅O₂)(OH)₂]⁻.", "B3LYP-D4": 1.666}, {"member": "fluoride, as HF", "note": "In [SiF(OH)₄]⁻.", "B3LYP-D4": 1.763}, {"member": "glycinate, as C₂H₅NO₂", "note": "In [Si(C₂H₄NO₂)(OH)₄]⁻.", "B3LYP-D4": 2.066}, {"member": "glycolate, as C₂H₄O₃", "note": "In [Si(C₂H₂O₃)(OH)₃]⁻.", "B3LYP-D4": 1.686}, {"member": "malonate, as C₃H₄O₄", "note": "In [Si(C₃H₂O₄)(OH)₃]⁻.", "B3LYP-D4": 1.731}, {"member": "maltolate, as C₆H₆O₃", "note": "In [Si(C₆H₅O₃)(OH)₄]⁻.", "B3LYP-D4": 1.832}, {"member": "oxalate, as C₂H₂O₄", "note": "In [Si(C₂O₄)(OH)₃]⁻.", "B3LYP-D4": 1.761}, {"member": "phenolate, as C₆H₆O", "note": "In [SiO(C₆H₅O)(OH)₂]⁻.", "B3LYP-D4": 1.691}, {"member": "picolinate, as C₆H₅NO₂", "note": "In [Si(C₆H₄NO₂)(OH)₄]⁻.", "B3LYP-D4": 1.913}, {"member": "salicylate, as C₇H₆O₃", "note": "In [Si(C₇H₄O₃)(OH)₃]⁻.", "B3LYP-D4": 1.704}, {"member": "silicate, as H₄SiO₄", "note": "In [Si(H₂SiO₄)(OH)₃]⁻.", "B3LYP-D4": 1.632}]}]}